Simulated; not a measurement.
{"formula": "Y4Ru3Ag", "space_group": "P4/mmm", "property": "optical response and colour of a metal", "method": {"name": "r²SCAN", "program": "dft", "known_error": "In our tests on 21 metals, its reflectance near 633 nm missed the measured one by 4 percentage points in the median, but by 19 to 28 in copper, TiN and AuAl₂, and in an earlier test by 38 in VN."}, "notes": ["The spectrum is that of independent particles, without local fields or spin–orbit coupling. The free electrons' damping isn't calculated, but taken as 0.1 eV. The transitions between bands are smeared by 0.1 eV, and their lifetimes, which would smooth peaks and dips, are left out.", "A reflectance is a flat surface's at normal incidence, and the colour is that of its mirror reflection in daylight. They and ε are means over polarisations. The film is free-standing and has that mean ε, and the sunlight is AM1.5G. The sphere is far smaller than the wavelength, and a value for a range is a mean over photon energy.", "The lowest plasmon is taken as the first energy at which ε₁ rises through zero with an ε₂ under 2, or under 5 if that zero is sharp. The strongest peak of energy loss can lie far higher. Over 8 eV ε₁ often grazes zero, so the plasmon can be many eV wide, and another zero could have counted. Its energy hasn't been tested against measurement."], "caution": "The crystal's structure or ground state is in some doubt; see the notes after the results.", "structure": {"cell": {"a": 4.861, "c": 6.913}, "sites": [["Y", "4i", 0, 0.5, 0.2398], ["Ru", "1a", 0, 0, 0], ["Ru", "1b", 0, 0, 0.5], ["Ru", "1c", 0.5, 0.5, 0], ["Ag", "1d", 0.5, 0.5, 0.5]], "relaxed_in": "r²SCAN", "starting_structure": "a calculated one from the Alexandria database"}, "values": {"unscreened_plasma_energy_of_free_electrons_eV": 4.25, "least_unscreened_plasma_energy_over_polarisations_eV": 4.06, "polarisation_of_plasmon_and_onset": "along c", "lowest_plasmon_eV": 11.39, "interband_onset_eV": null, "reflectance_percent": {"450 nm": 44, "550 nm": 48, "633 nm": 57, "650 nm": 58}, "permittivity_at_633_nm": {"ε1": -5.1, "ε2": 15}, "interband_ε2": {"0.5 eV": 72, "0.75 eV": 41, "1 eV": 29, "1.25 eV": 25, "1.5 eV": 21, "2 eV": 14, "3 eV": 11, "5 eV": 8.7}, "plasmonic_quality_−ε1/ε2_at_633_nm": 0.33, "colour_CIELAB": {"L*": 76, "a*": 4, "b*": 6, "C*": 7}, "sunlight_absorbed_by_an_opaque_piece_percent": 41, "daylight_through_a_10_nm_film_percent": 33, "width_of_hyperbolic_range_eV": 0.0, "absorption_of_a_small_sphere_in_water_um2_per_um3": {"400 to 700 nm": 19, "700 to 1350 nm": 5.9}, "mean_interband_ε2_from_800_to_2500_nm": 34}, "ground_state": {"method": "r²SCAN", "program": "dft", "energy_above_hull_meV_per_atom": 15, "magnetic_order": "none"}, "notes_on_the_results": {"notes": ["The free electrons' plasma energy is 4.25 eV (4.1 across c and 4.6 along c). The plasmon is given for light polarised along c, where the crystal conducts best. That polarisation's ε₁ first rises through zero at 2.79 eV, but with an ε₂ of 11 that is too damped to count as a plasmon. The lowest zero that is sharp, or has little loss, is the plasmon at 11.39 eV.", "Up to 8 eV, the mean ε₂ of the transitions between bands has local peaks of 13 at 3.7 eV and 7.9 at 6.4 eV. For light polarised along c, the ε₂ of the transitions between bands is already over 1 at 0.3 eV, the lowest energy that is looked at, so no onset is given. A clear window, in which it stays under 1 just above the plasmon, is looked for only where the plasmon lies under 5 eV.", "The absorption of a small sphere of it in water has no strong, clear peak between 0.5 and 5 eV, but rises to 62 μm² per μm³ by 5 eV. The sphere's plasmon needs ε₁ near −3.5 and a small ε₂.", "From 2.41 eV to 2.79 eV, ε₁ is negative for one polarisation and positive for another, and that is the widest of several such stretches. But to count as hyperbolic it has to be larger in size than ε₂ in both, and no such range is 0.05 eV wide. Within that stretch it comes nearest at 2.49 eV, where ε is 0.27 + 13i across c and −0.27 + 12i along c.", "The remaining notes are on the crystal's structure and ground state.", "Another structure of this formula, one built by analogy with a form of Tm₄Ru₃Ag, in space group P4/mmm too but with its atoms arranged differently, lies 5 meV per atom below the crystal."]}, "run_times": {"this_property": ["r²SCAN single point with independent-particle optics (8 atoms, 392 k-points, 196-point k-mesh for the optics, 139 bands, k·p interpolation between the k-points): 83 s on 4 vCPUs (Intel Xeon)."]}}